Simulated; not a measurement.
{"formula": "BaSrF4", "space_group": "I4_1/amd", "property": "orbital make-up of the electronic states", "method": {"name": "r²SCAN, with Löwdin's projections of the states", "program": "our DFT code", "known_error": "In our tests on 61 crystals, our DFT code and VASP agreed within 0.05 eV on a centre and 1 point on a share nine times in ten, but another choice of orbitals often changes a share by 10 to 60% of itself, and typically moves a centre by 0.1 eV, or by 0.3 for an early metal's d and 0.7 for a metal's p."}, "notes": ["Our DFT code projects the states on free atoms' orbitals, made orthogonal by Löwdin's method, and our own script averages over energy, so counts and shares are approximate.", "A shell's centre is the mean energy of the middle 80% of its filled states, over all its element's atoms, and its marks are the means around their 10% and 90% points. Its count includes its share of the bonds, so a formally empty shell has one too.", "What a shell has below the lowest energy that is counted, as in the 2s bands of N, O and F, is left out, so its count can be short.", "Energies are from the valence-band top, and states are counted down to −12 eV, or −17 for Ba 5p. A shell may have gaps between its marks, so its centre is a mean and needn't be a level. Weight in a distant band can pull a mark far out, and the centre too.", "The shares of the highest filled and the lowest empty state are means over any states that are degenerate with them. Those within 0.3 eV can differ, since a flatter band nearby can outweigh that state.", "The empty d shells of Ba and Sr are projected on for the shares, and not for the counts.", "The d shells of Ba and Sr are wide enough to take in part of the neighbours' states, so their weight in the filled states can be too high.", "These states are calculated without spin–orbit coupling, which would split Ba 5p.", "The remaining notes are on the crystal's structure and ground state.", "The gap of a halide in r²SCAN is typically 25 to 35% too narrow, by our tests."], "caution": "Some of these results are doubtful; see the notes after them.", "values": {"filled_shells": {"Ba 5p": {"electrons_per_atom": 5.9, "centre_eV": -8.04, "lower_mark_eV": -8.2, "upper_mark_eV": -6.4}, "F 2p": {"electrons_per_atom": 5.8, "centre_eV": -0.75, "lower_mark_eV": -1.4, "upper_mark_eV": -0.2}}, "shares_within_0.3_eV_of_the_valence_band_top_percent": {"F 2p": 96, "the rest": 4}, "shares_within_0.3_eV_of_the_conduction_band_bottom_percent": {"F 2p": 1, "Ba 5d": 1, "the rest": 98}, "shares_of_the_highest_filled_state_percent": {"F 2p": 95, "the rest": 5}, "shares_of_the_lowest_empty_state_percent": {"the rest": 100}}, "structure": {"origin_choice": 2, "cell": {"a": 6.012, "c": 11.922}, "sites": [["Ba", "4a", 0, 0.75, 0.125], ["Sr", "4b", 0, 0.25, 0.375], ["F", "16f", 0.2665, 0, 0]], "relaxed_in": "r²SCAN", "starting_structure": "a calculated one from the Alexandria database"}, "ground_state": {"method": "r²SCAN", "program": "our DFT code", "energy_above_hull_meV_per_atom": 14, "magnetic_order": "none"}, "notes_on_the_results": {"notes": ["The highest energy at which Ba 5p holds most of the states is −7.88 eV, and the next band begins 6.00 eV above that.", "The rest of the states lies in shells that aren't named, such as most elements' outer s, or in no orbital, as between the atoms. At the conduction-band bottom it is so large that the named shells are a poor description. Most metals' empty p shells aren't projected on, so their neighbours' counts and shares take in part of that weight."]}, "run_times": {"this_property": ["Our DFT code, r²SCAN single point with density of states, 2 runs (12 atoms, 5×5×5 k-mesh, 11×11×11 k-mesh for the density of states): 12 to 13 s each on 16 vCPUs (AMD EPYC).", "Of these, the runs added for the analysis of the shells (methods run: r²SCAN) used 3.5 vCPU-minutes.", "Of these, the runs added for the analysis of the band edges (methods run: r²SCAN) used 3.2 vCPU-minutes.", "A calculation may also rest on runs that weren't added for it."]}}